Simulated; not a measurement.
{"material": "amorphous Ta₀.₉Er₀.₁O₂.₄ on GaN", "family": "amorphous insulators on GaN and silicon carbide", "design": {"channel": "GaN", "host": "Ta", "guest": "Er", "share": 0.1, "nitrogen": 0}, "what": "one periodic stack of amorphous Ta₀.₉Er₀.₁O₂.₄ and GaN(0001), with two interfaces", "formula": "Er3Ga120Ta27H18N120O81", "method": "Quenched from the melt with the learned potential PET-MAD, and partly relaxed in r²SCAN (our DFT code) with the channel's inner planes held. The barriers use this stack's line-up, HSE06 edges for the channel, and dielectric-dependent PBE0 edges for the vibrating glass. The channel is two mirrored halves, whose backs are capped with hydrogen and face each other across a gap.", "check_against_measurements": {"summary": "Barriers for holes were compared with 18 photoemission values from three groups, mostly of simple oxides on GaN. A change of insulator within one group's values was 0.63 eV off, against 1.03 eV for predicting no change, but among the metal oxides alone it was hardly better than predicting no change. Barriers for electrons failed the same check (1.6 eV off, no better than no change), and oxynitrides, the interface's own dipole and the other properties are unchecked.", "properties": {"barrier for holes": {"bar": "missed, with an error in a change of 0.63 eV, where 0.5 was allowed and predicting no change gives 1.03", "least_change_taken_as_resolved": "0.65 eV"}}, "failed": {"barrier for electrons": "an error in a change of 1.63 eV, against a bar of 0.50 and 1.60 for predicting no change"}}, "known_limit": "Against 12 measured cases on GaN and SiC, ten of this method's conduction edges were within about 0.8 eV, as often high as low. MgO's was about 3 eV too low, and that of an oxide of Al and Ti 1.5 eV too high. So a change in the barrier for electrons between insulators was no better than predicting none. Where our DFT code holds a lanthanide's 4f shell in the core, it uses pslibrary's PAW files with an added f projector. That projector was set by agreement with VASP, so a repeat in VASP isn't wholly independent.", "caveats": ["The learned potential treated Er as Y. DFT has Er with its 4f shell in the core, so the edges leave out any 4f levels.", "By our own rule, a cell is partly crystallised if its cations' strongest Bragg peak is over half a perfect crystal's. Glassy ones have 0.15 to 0.4 of it, and some lie between.", "The hybrid's gaps of these glasses can miss those of real films by about 2 eV either way. Silica's is 9.9 eV against a measured 8.9 (Afanas'ev and Stesmans, 2000), and MgO's barriers on GaN are 2.3 eV for holes and 0.1 for electrons, against a measured 1.2 and 2.8 (Supardan and colleagues, 2019)."], "against_photoemission": "This very pair wasn't compared. In the check's Ta₂O₅ on GaN, the insulator's conduction edge over the channel's valence edge is 0.78 eV above one group's measured value, and the barrier for holes is 0.44 eV above one group's measured value. This design may miss by another amount.", "quench_ps": 13.8, "partly_crystallised": false, "strongest_bragg_peak_of_the_cations": 0.316, "barriers_ev": {"electrons": 1.746, "holes": 0.723}, "r2scan_gap_at_one_k_point_ev": 2.406, "largest_force_left_ev_angstrom": 0.042, "structure_from_learned_potential": {"lattice_angstrom": [[9.567, 5.524, 0.0], [-9.567, 5.524, 0.0], [0.0, 0.0, 46.179]], "sites_fractional": [["Ga", 1.0, 0.5062, 0.61], ["Ga", 0.1648, 0.8353, 0.6079], ["Ga", 0.0073, 0.0088, 0.6106], ["Ga", 0.1762, 0.3405, 0.6077], ["Ga", 0.3367, 0.6692, 0.6071], ["Ga", 0.3403, 0.1713, 0.6057], ["Ga", 0.5054, 0.5116, 0.605], ["Ga", 0.6715, 0.84, 0.6058], ["Ga", 0.4974, 0.0041, 0.6067], ["Ga", 0.6646, 0.3423, 0.6067], ["Ga", 0.835, 0.6724, 0.607], ["Ga", 0.8336, 0.1763, 0.6084], ["N", 0.1678, 0.6686, 0.595], ["N", 0.3298, 0.9974, 0.5928], ["N", 0.1719, 0.1715, 0.5943], ["N", 0.3368, 0.5065, 0.5921], ["N", 0.5019, 0.8388, 0.5934], ["N", 0.5017, 0.3431, 0.5923], ["N", 0.6733, 0.6765, 0.592], ["N", 0.8406, 0.0113, 0.5955], ["N", 0.6641, 0.1719, 0.5941], ["N", 0.8368, 0.5056, 0.5933], ["N", 0.0014, 0.8411, 0.5943], ["N", 0.0057, 0.3406, 0.5957], ["Ga", 0.1664, 0.6665, 0.552], ["Ga", 0.3325, 0.9988, 0.5509], ["Ga", 0.1669, 0.1669, 0.5518], ["Ga", 0.3336, 0.5007, 0.5507], ["Ga", 0.4998, 0.8337, 0.5512], ["Ga", 0.5005, 0.3346, 0.5506], ["Ga", 0.6679, 0.6679, 0.5505], ["Ga", 0.8355, 0.0021, 0.5521], ["Ga", 0.6662, 0.1672, 0.5515], ["Ga", 0.8344, 0.5009, 0.5514], ["Ga", 0.0002, 0.8348, 0.5519], ["Ga", 0.0012, 0.335, 0.5523], ["N", 0.0, 0.5, 0.5375], ["N", 0.1667, 0.8333, 0.5375], ["N", 0.0, 0.0, 0.5375], ["N", 0.1667, 0.3333, 0.5375], ["N", 0.3333, 0.6667, 0.5375], ["N", 0.3333, 0.1667, 0.5375], ["N", 0.5, 0.5, 0.5375], ["N", 0.6667, 0.8333, 0.5375], ["N", 0.5, 0.0, 0.5375], ["N", 0.6667, 0.3333, 0.5375], ["N", 0.8333, 0.6667, 0.5375], ["N", 0.8333, 0.1667, 0.5375], ["Ga", 0.0, 0.5, 0.4951], ["Ga", 0.1667, 0.8333, 0.4951], ["Ga", 0.0, 0.0, 0.4951], ["Ga", 0.1667, 0.3333, 0.4951], ["Ga", 0.3333, 0.6667, 0.4951], ["Ga", 0.3333, 0.1667, 0.4951], ["Ga", 0.5, 0.5, 0.4951], ["Ga", 0.6667, 0.8333, 0.4951], ["Ga", 0.5, 0.0, 0.4951], ["Ga", 0.6667, 0.3333, 0.4951], ["Ga", 0.8333, 0.6667, 0.4951], ["Ga", 0.8333, 0.1667, 0.4951], ["N", 0.1667, 0.6667, 0.4812], ["N", 0.3333, 1.0, 0.4812], ["N", 0.1667, 0.1667, 0.4812], ["N", 0.3333, 0.5, 0.4812], ["N", 0.5, 0.8333, 0.4812], ["N", 0.5, 0.3333, 0.4812], ["N", 0.6667, 0.6667, 0.4812], ["N", 0.8333, 1.0, 0.4812], ["N", 0.6667, 0.1667, 0.4812], ["N", 0.8333, 0.5, 0.4812], ["N", 0.0, 0.8333, 0.4812], ["N", 1.0, 0.3333, 0.4812], ["Ga", 0.1667, 0.6667, 0.4389], ["Ga", 0.3333, 1.0, 0.4389], ["Ga", 0.1667, 0.1667, 0.4389], ["Ga", 0.3333, 0.5, 0.4389], ["Ga", 0.5, 0.8333, 0.4389], ["Ga", 0.5, 0.3333, 0.4389], ["Ga", 0.6667, 0.6667, 0.4389], ["Ga", 0.8333, 1.0, 0.4389], ["Ga", 0.6667, 0.1667, 0.4389], ["Ga", 0.8333, 0.5, 0.4389], ["Ga", 0.0, 0.8333, 0.4389], ["Ga", 1.0, 0.3333, 0.4389], ["N", 0.0, 0.5, 0.425], ["N", 0.1667, 0.8333, 0.425], ["N", 0.0, 0.0, 0.425], ["N", 0.1667, 0.3333, 0.425], ["N", 0.3333, 0.6667, 0.425], ["N", 0.3333, 0.1667, 0.425], ["N", 0.5, 0.5, 0.425], ["N", 0.6667, 0.8333, 0.425], ["N", 0.5, 0.0, 0.425], ["N", 0.6667, 0.3333, 0.425], ["N", 0.8333, 0.6667, 0.425], ["N", 0.8333, 0.1667, 0.425], ["Ga", 0.0, 0.5, 0.3826], ["Ga", 0.1667, 0.8333, 0.3826], ["Ga", 0.0, 0.0, 0.3826], ["Ga", 0.1667, 0.3333, 0.3826], ["Ga", 0.3333, 0.6667, 0.3826], ["Ga", 0.3333, 0.1667, 0.3826], ["Ga", 0.5, 0.5, 0.3826], ["Ga", 0.6667, 0.8333, 0.3826], ["Ga", 0.5, 0.0, 0.3826], ["Ga", 0.6667, 0.3333, 0.3826], ["Ga", 0.8333, 0.6667, 0.3826], ["Ga", 0.8333, 0.1667, 0.3826], ["N", 0.1667, 0.6667, 0.3688], ["N", 0.3333, 1.0, 0.3688], ["N", 0.1667, 0.1667, 0.3688], ["N", 0.3333, 0.5, 0.3688], ["N", 0.5, 0.8333, 0.3688], ["N", 0.5, 0.3333, 0.3688], ["N", 0.6667, 0.6667, 0.3688], ["N", 0.8333, 1.0, 0.3688], ["N", 0.6667, 0.1667, 0.3688], ["N", 0.8333, 0.5, 0.3688], ["N", 0.0, 0.8333, 0.3688], ["N", 1.0, 0.3333, 0.3688], ["H", 0.3333, 1.0, 0.3467], ["H", 0.1667, 0.1667, 0.3467], ["H", 0.3333, 0.5, 0.3467], ["H", 0.5, 0.8333, 0.3467], ["H", 0.6667, 0.6667, 0.3467], ["H", 0.6667, 0.1667, 0.3467], ["H", 0.8333, 0.5, 0.3467], ["H", 0.0, 0.8333, 0.3467], ["H", 1.0, 0.3333, 0.3467], ["Ga", 0.0011, 0.4992, 0.9992], ["Ga", 0.1685, 0.8361, 0.0001], ["Ga", 0.0004, 0.9991, 0.0004], ["Ga", 0.1654, 0.3309, 0.0004], ["Ga", 0.3385, 0.6688, 0.9981], ["Ga", 0.333, 0.1669, 0.0007], ["Ga", 0.5023, 0.5042, 0.9994], ["Ga", 0.6662, 0.8353, 0.0007], ["Ga", 0.5001, 0.0029, 0.0009], ["Ga", 0.667, 0.3341, 0.0013], ["Ga", 0.8341, 0.6691, 0.0019], ["Ga", 0.8334, 0.1676, 0.0032], ["N", 0.169, 0.667, 0.0122], ["N", 0.3331, 0.002, 0.0147], ["N", 0.1664, 0.1654, 0.0145], ["N", 0.3326, 0.4994, 0.0132], ["N", 0.4995, 0.8355, 0.0141], ["N", 0.4992, 0.3355, 0.0132], ["N", 0.6682, 0.6694, 0.0144], ["N", 0.8348, 0.9991, 0.0146], ["N", 0.6654, 0.1685, 0.0151], ["N", 0.8367, 0.5023, 0.0142], ["N", 0.0013, 0.8336, 0.0144], ["N", 0.0019, 0.3359, 0.0141], ["Ga", 0.1674, 0.6667, 0.0553], ["Ga", 0.3332, 0.0002, 0.0565], ["Ga", 0.1666, 0.1663, 0.0564], ["Ga", 0.3334, 0.5002, 0.0557], ["Ga", 0.4995, 0.8333, 0.0562], ["Ga", 0.4997, 0.3338, 0.056], ["Ga", 0.6668, 0.667, 0.0565], ["Ga", 0.8337, 0.9991, 0.0566], ["Ga", 0.6659, 0.1667, 0.0569], ["Ga", 0.8344, 0.5004, 0.0564], ["Ga", 0.0006, 0.8337, 0.0565], ["Ga", 0.0009, 0.3344, 0.0564], ["N", 0.0, 0.5, 0.0701], ["N", 0.1667, 0.8333, 0.0701], ["N", 0.0, 0.0, 0.0701], ["N", 0.1667, 0.3333, 0.0701], ["N", 0.3333, 0.6667, 0.0701], ["N", 0.3333, 0.1667, 0.0701], ["N", 0.5, 0.5, 0.0701], ["N", 0.6667, 0.8333, 0.0701], ["N", 0.5, 0.0, 0.0701], ["N", 0.6667, 0.3333, 0.0701], ["N", 0.8333, 0.6667, 0.0701], ["N", 0.8333, 0.1667, 0.0701], ["Ga", 0.0, 0.5, 0.1125], ["Ga", 0.1667, 0.8333, 0.1125], ["Ga", 0.0, 0.0, 0.1125], ["Ga", 0.1667, 0.3333, 0.1125], ["Ga", 0.3333, 0.6667, 0.1125], ["Ga", 0.3333, 0.1667, 0.1125], ["Ga", 0.5, 0.5, 0.1125], ["Ga", 0.6667, 0.8333, 0.1125], ["Ga", 0.5, 0.0, 0.1125], ["Ga", 0.6667, 0.3333, 0.1125], ["Ga", 0.8333, 0.6667, 0.1125], ["Ga", 0.8333, 0.1667, 0.1125], ["N", 0.1667, 0.6667, 0.1263], ["N", 0.3333, 1.0, 0.1263], ["N", 0.1667, 0.1667, 0.1263], ["N", 0.3333, 0.5, 0.1263], ["N", 0.5, 0.8333, 0.1263], ["N", 0.5, 0.3333, 0.1263], ["N", 0.6667, 0.6667, 0.1263], ["N", 0.8333, 1.0, 0.1263], ["N", 0.6667, 0.1667, 0.1263], ["N", 0.8333, 0.5, 0.1263], ["N", 0.0, 0.8333, 0.1263], ["N", 1.0, 0.3333, 0.1263], ["Ga", 0.1667, 0.6667, 0.1687], ["Ga", 0.3333, 1.0, 0.1687], ["Ga", 0.1667, 0.1667, 0.1687], ["Ga", 0.3333, 0.5, 0.1687], ["Ga", 0.5, 0.8333, 0.1687], ["Ga", 0.5, 0.3333, 0.1687], ["Ga", 0.6667, 0.6667, 0.1687], ["Ga", 0.8333, 1.0, 0.1687], ["Ga", 0.6667, 0.1667, 0.1687], ["Ga", 0.8333, 0.5, 0.1687], ["Ga", 0.0, 0.8333, 0.1687], ["Ga", 1.0, 0.3333, 0.1687], ["N", 0.0, 0.5, 0.1826], ["N", 0.1667, 0.8333, 0.1826], ["N", 0.0, 0.0, 0.1826], ["N", 0.1667, 0.3333, 0.1826], ["N", 0.3333, 0.6667, 0.1826], ["N", 0.3333, 0.1667, 0.1826], ["N", 0.5, 0.5, 0.1826], ["N", 0.6667, 0.8333, 0.1826], ["N", 0.5, 0.0, 0.1826], ["N", 0.6667, 0.3333, 0.1826], ["N", 0.8333, 0.6667, 0.1826], ["N", 0.8333, 0.1667, 0.1826], ["Ga", 0.0, 0.5, 0.225], ["Ga", 0.1667, 0.8333, 0.225], ["Ga", 0.0, 0.0, 0.225], ["Ga", 0.1667, 0.3333, 0.225], ["Ga", 0.3333, 0.6667, 0.225], ["Ga", 0.3333, 0.1667, 0.225], ["Ga", 0.5, 0.5, 0.225], ["Ga", 0.6667, 0.8333, 0.225], ["Ga", 0.5, 0.0, 0.225], ["Ga", 0.6667, 0.3333, 0.225], ["Ga", 0.8333, 0.6667, 0.225], ["Ga", 0.8333, 0.1667, 0.225], ["N", 0.1667, 0.6667, 0.2388], ["N", 0.3333, 1.0, 0.2388], ["N", 0.1667, 0.1667, 0.2388], ["N", 0.3333, 0.5, 0.2388], ["N", 0.5, 0.8333, 0.2388], ["N", 0.5, 0.3333, 0.2388], ["N", 0.6667, 0.6667, 0.2388], ["N", 0.8333, 1.0, 0.2388], ["N", 0.6667, 0.1667, 0.2388], ["N", 0.8333, 0.5, 0.2388], ["N", 0.0, 0.8333, 0.2388], ["N", 1.0, 0.3333, 0.2388], ["H", 0.3333, 1.0, 0.2609], ["H", 0.1667, 0.1667, 0.2609], ["H", 0.3333, 0.5, 0.2609], ["H", 0.5, 0.8333, 0.2609], ["H", 0.6667, 0.6667, 0.2609], ["H", 0.6667, 0.1667, 0.2609], ["H", 0.8333, 0.5, 0.2609], ["H", 0.0, 0.8333, 0.2609], ["H", 1.0, 0.3333, 0.2609], ["O", 0.1601, 0.9941, 0.9165], ["O", 0.8924, 0.0576, 0.9155], ["O", 0.9204, 0.3546, 0.7021], ["O", 0.3988, 0.0332, 0.7558], ["Ta", 0.5094, 0.6616, 0.933], ["O", 0.6638, 0.8547, 0.6458], ["O", 0.2865, 0.1268, 0.687], ["O", 0.7102, 0.02, 0.8645], ["Ta", 0.2902, 0.6994, 0.8456], ["Ta", 0.3572, 0.4966, 0.6729], ["Ta", 0.7967, 0.9192, 0.8779], ["O", 0.3668, 0.9332, 0.7005], ["O", 0.7181, 0.0795, 0.8007], ["Er", 0.7984, 0.744, 0.743], ["Ta", 0.2402, 0.8874, 0.7359], ["O", 0.6087, 0.2212, 0.8575], ["O", 0.5467, 0.3686, 0.7914], ["O", 0.4206, 0.8869, 0.8572], ["O", 0.9653, 0.84, 0.6918], ["O", 0.4732, 0.434, 0.6895], ["O", 0.1835, 0.7556, 0.8184], ["O", 0.7339, 0.5301, 0.7488], ["O", 0.5572, 0.5678, 0.9031], ["O", 0.8504, 0.6753, 0.9606], ["Ta", 0.5775, 0.1057, 0.7766], ["O", 0.43, 0.0896, 0.9007], ["O", 0.8535, 0.6882, 0.7911], ["O", 0.0118, 0.6801, 0.9199], ["O", 0.5043, 0.4179, 0.8579], ["O", 0.7712, 0.464, 0.9047], ["O", 0.9895, 0.4911, 0.9577], ["O", 0.9505, 0.7161, 0.8491], ["Ta", 0.1524, 0.614, 0.779], ["O", 0.2367, 0.3686, 0.6457], ["O", 0.1108, 0.7215, 0.7067], ["O", 0.1391, 0.8155, 0.6478], ["O", 0.8624, 0.8072, 0.9053], ["O", 0.1507, 0.2901, 0.9612], ["O", 0.6151, 0.2191, 0.6892], ["Ta", 0.5596, 0.0584, 0.876], ["O", 0.0371, 0.1873, 0.8081], ["O", 0.9737, 0.5193, 0.6507], ["Ta", 0.7334, 0.0169, 0.9356], ["Ta", 0.7574, 0.4746, 0.7847], ["O", 0.1203, 0.7736, 0.7675], ["O", 0.6581, 0.1015, 0.9128], ["O", 0.3323, 0.553, 0.9114], ["O", 0.4823, 0.9736, 0.6485], ["O", 0.2816, 0.2914, 0.9084], ["O", 0.5964, 0.9668, 0.7548], ["O", 0.4327, 0.6792, 0.6967], ["O", 0.362, 0.6646, 0.6474], ["O", 0.0351, 0.154, 0.7078], ["O", 0.7253, 0.7685, 0.8547], ["Ta", 0.3441, 0.9856, 0.9341], ["O", 0.3555, 0.6672, 0.9584], ["O", 0.4204, 0.1649, 0.6399], ["O", 0.3188, 0.1871, 0.8332], ["Ta", 0.1309, 0.1473, 0.8374], ["O", 0.5864, 0.7112, 0.7512], ["Er", 0.7394, 0.582, 0.8685], ["Ta", 0.3768, 0.4583, 0.8786], ["O", 0.6507, 0.8411, 0.9608], ["O", 0.0442, 0.041, 0.6501], ["O", 0.8157, 0.5265, 0.6907], ["O", 0.1417, 0.977, 0.729], ["O", 0.2108, 0.3239, 0.8575], ["O", 0.5333, 0.5578, 0.644], ["Ta", 0.5196, 0.2903, 0.8284], ["O", 0.8114, 0.1477, 0.9646], ["O", 0.1212, 0.4713, 0.7518], ["O", 0.1664, 0.6199, 0.8744], ["O", 0.629, 0.837, 0.9089], ["O", 0.2548, 0.5878, 0.8079], ["Ta", 0.0462, 0.3294, 0.7227], ["O", 0.5268, 0.5492, 0.9608], ["O", 0.6162, 0.9236, 0.7014], ["O", 0.2161, 0.4239, 0.7018], ["Ta", 0.6653, 0.5561, 0.6736], ["O", 0.6815, 0.3919, 0.6457], ["Ta", 0.52, 0.838, 0.6677], ["O", 0.7236, 0.4543, 0.8286], ["Ta", 0.0215, 0.7802, 0.8139], ["O", 0.4962, 0.1148, 0.8108], ["O", 0.0835, 0.969, 0.8162], ["O", 0.6982, 0.693, 0.6983], ["Ta", 0.4349, 0.0961, 0.6757], ["O", 0.3178, 0.1594, 0.9593], ["Ta", 0.7981, 0.3491, 0.6706], ["Ta", 0.8339, 0.5061, 0.9412], ["O", 0.9209, 0.2081, 0.7525], ["O", 0.9892, 0.0367, 0.8638], ["Ta", 0.8761, 0.0925, 0.7839], ["O", 0.322, 0.7444, 0.7503], ["O", 0.8165, 0.2257, 0.6464], ["O", 0.0107, 0.9871, 0.9601], ["O", 0.9614, 0.5213, 0.7902], ["Er", 0.1816, 0.6205, 0.9241], ["Ta", 0.5039, 0.7966, 0.7343], ["Ta", 0.1793, 0.1714, 0.9372], ["O", 0.6876, 0.368, 0.9623], ["Ta", 0.0024, 0.698, 0.6745], ["O", 0.8603, 0.9338, 0.7695], ["Ta", 0.0884, 0.0381, 0.6893], ["Ta", 0.9967, 0.8338, 0.9323], ["O", 0.3317, 0.8325, 0.9171], ["O", 0.3966, 0.6092, 0.8558], ["O", 0.4829, 0.0185, 0.9616], ["O", 0.7128, 0.2877, 0.7686], ["O", 0.8285, 0.6779, 0.6469], ["O", 0.173, 0.855, 0.9603]]}, "structure_after_r2scan": {"lattice_angstrom": [[9.567, 5.524, 0.0], [-9.567, 5.524, 0.0], [0.0, 0.0, 46.179]], "sites_fractional": [["Ga", 0.9978, 0.5014, 0.6093], ["Ga", 0.1633, 0.8317, 0.6077], ["Ga", 0.0061, 0.0041, 0.6108], ["Ga", 0.1742, 0.3374, 0.6075], ["Ga", 0.3349, 0.6659, 0.608], ["Ga", 0.3389, 0.1688, 0.6058], ["Ga", 0.5033, 0.5085, 0.6053], ["Ga", 0.6666, 0.8367, 0.608], ["Ga", 0.4968, 0.0, 0.6062], ["Ga", 0.6637, 0.3387, 0.6064], ["Ga", 0.833, 0.6691, 0.607], ["Ga", 0.832, 0.1719, 0.608], ["N", 0.1666, 0.6652, 0.595], ["N", 0.3288, 0.9954, 0.5928], ["N", 0.1697, 0.1679, 0.5944], ["N", 0.3356, 0.5042, 0.5923], ["N", 0.4992, 0.8342, 0.5933], ["N", 0.5006, 0.3405, 0.5923], ["N", 0.6712, 0.6752, 0.5927], ["N", 0.8379, 0.0058, 0.5962], ["N", 0.6633, 0.1691, 0.5937], ["N", 0.8353, 0.5028, 0.5931], ["N", 0.9999, 0.8374, 0.5942], ["N", 0.0038, 0.3368, 0.5953], ["Ga", 0.1667, 0.6662, 0.5521], ["Ga", 0.3324, 0.9987, 0.551], ["Ga", 0.1666, 0.1664, 0.5519], ["Ga", 0.3336, 0.5008, 0.5508], ["Ga", 0.4997, 0.8328, 0.5514], ["Ga", 0.5003, 0.3345, 0.5507], ["Ga", 0.6678, 0.6682, 0.551], ["Ga", 0.8345, 0.0007, 0.5526], ["Ga", 0.6661, 0.167, 0.5514], ["Ga", 0.8342, 0.5007, 0.5513], ["Ga", 1.0, 0.8344, 0.5519], ["Ga", 0.0009, 0.3345, 0.5522], ["N", 0.0, 0.5, 0.5375], ["N", 0.1667, 0.8333, 0.5375], ["N", 0.0, 0.0, 0.5375], ["N", 0.1667, 0.3333, 0.5375], ["N", 0.3333, 0.6667, 0.5375], ["N", 0.3333, 0.1667, 0.5375], ["N", 0.5, 0.5, 0.5375], ["N", 0.6667, 0.8333, 0.5375], ["N", 0.5, 0.0, 0.5375], ["N", 0.6667, 0.3333, 0.5375], ["N", 0.8333, 0.6667, 0.5375], ["N", 0.8333, 0.1667, 0.5375], ["Ga", 0.0, 0.5, 0.4951], ["Ga", 0.1667, 0.8333, 0.4951], ["Ga", 0.0, 0.0, 0.4951], ["Ga", 0.1667, 0.3333, 0.4951], ["Ga", 0.3333, 0.6667, 0.4951], ["Ga", 0.3333, 0.1667, 0.4951], ["Ga", 0.5, 0.5, 0.4951], ["Ga", 0.6667, 0.8333, 0.4951], ["Ga", 0.5, 0.0, 0.4951], ["Ga", 0.6667, 0.3333, 0.4951], ["Ga", 0.8333, 0.6667, 0.4951], ["Ga", 0.8333, 0.1667, 0.4951], ["N", 0.1667, 0.6667, 0.4812], ["N", 0.3333, 1.0, 0.4812], ["N", 0.1667, 0.1667, 0.4812], ["N", 0.3333, 0.5, 0.4812], ["N", 0.5, 0.8333, 0.4812], ["N", 0.5, 0.3333, 0.4812], ["N", 0.6667, 0.6667, 0.4812], ["N", 0.8333, 1.0, 0.4812], ["N", 0.6667, 0.1667, 0.4812], ["N", 0.8333, 0.5, 0.4812], ["N", 0.0, 0.8333, 0.4812], ["N", 1.0, 0.3333, 0.4812], ["Ga", 0.1667, 0.6667, 0.4389], ["Ga", 0.3333, 1.0, 0.4389], ["Ga", 0.1667, 0.1667, 0.4389], ["Ga", 0.3333, 0.5, 0.4389], ["Ga", 0.5, 0.8333, 0.4389], ["Ga", 0.5, 0.3333, 0.4389], ["Ga", 0.6667, 0.6667, 0.4389], ["Ga", 0.8333, 1.0, 0.4389], ["Ga", 0.6667, 0.1667, 0.4389], ["Ga", 0.8333, 0.5, 0.4389], ["Ga", 0.0, 0.8333, 0.4389], ["Ga", 1.0, 0.3333, 0.4389], ["N", 0.0, 0.5, 0.425], ["N", 0.1667, 0.8333, 0.425], ["N", 0.0, 0.0, 0.425], ["N", 0.1667, 0.3333, 0.425], ["N", 0.3333, 0.6667, 0.425], ["N", 0.3333, 0.1667, 0.425], ["N", 0.5, 0.5, 0.425], ["N", 0.6667, 0.8333, 0.425], ["N", 0.5, 0.0, 0.425], ["N", 0.6667, 0.3333, 0.425], ["N", 0.8333, 0.6667, 0.425], ["N", 0.8333, 0.1667, 0.425], ["Ga", 0.0, 0.5, 0.3826], ["Ga", 0.1667, 0.8333, 0.3826], ["Ga", 0.0, 0.0, 0.3826], ["Ga", 0.1667, 0.3333, 0.3826], ["Ga", 0.3333, 0.6667, 0.3826], ["Ga", 0.3333, 0.1667, 0.3826], ["Ga", 0.5, 0.5, 0.3826], ["Ga", 0.6667, 0.8333, 0.3826], ["Ga", 0.5, 0.0, 0.3826], ["Ga", 0.6667, 0.3333, 0.3826], ["Ga", 0.8333, 0.6667, 0.3826], ["Ga", 0.8333, 0.1667, 0.3826], ["N", 0.1667, 0.6667, 0.3688], ["N", 0.3333, 1.0, 0.3688], ["N", 0.1667, 0.1667, 0.3688], ["N", 0.3333, 0.5, 0.3688], ["N", 0.5, 0.8333, 0.3688], ["N", 0.5, 0.3333, 0.3688], ["N", 0.6667, 0.6667, 0.3688], ["N", 0.8333, 1.0, 0.3688], ["N", 0.6667, 0.1667, 0.3688], ["N", 0.8333, 0.5, 0.3688], ["N", 0.0, 0.8333, 0.3688], ["N", 1.0, 0.3333, 0.3688], ["H", 0.3333, 1.0, 0.3467], ["H", 0.1667, 0.1667, 0.3467], ["H", 0.3333, 0.5, 0.3467], ["H", 0.5, 0.8333, 0.3467], ["H", 0.6667, 0.6667, 0.3467], ["H", 0.6667, 0.1667, 0.3467], ["H", 0.8333, 0.5, 0.3467], ["H", 0.0, 0.8333, 0.3467], ["H", 1.0, 0.3333, 0.3467], ["Ga", 0.9996, 0.4954, 0.9989], ["Ga", 0.1668, 0.8324, 0.0001], ["Ga", 0.9981, 0.995, 0.0002], ["Ga", 0.164, 0.3271, 0.0001], ["Ga", 0.3364, 0.6643, 0.9976], ["Ga", 0.3319, 0.1633, 0.0006], ["Ga", 0.5005, 0.5002, 0.9993], ["Ga", 0.6638, 0.8308, 0.0003], ["Ga", 0.4981, 0.9991, 0.0003], ["Ga", 0.6657, 0.3309, 0.0011], ["Ga", 0.8324, 0.665, 0.0017], ["Ga", 0.8307, 0.1631, 0.0019], ["N", 0.1675, 0.6633, 0.0121], ["N", 0.3318, 0.9986, 0.0145], ["N", 0.1649, 0.1615, 0.0143], ["N", 0.3311, 0.4957, 0.0131], ["N", 0.4975, 0.8317, 0.0138], ["N", 0.498, 0.3321, 0.0132], ["N", 0.6666, 0.6656, 0.0142], ["N", 0.8329, 0.9956, 0.0142], ["N", 0.664, 0.1649, 0.0147], ["N", 0.8357, 0.4991, 0.0142], ["N", 0.9995, 0.8302, 0.0143], ["N", 0.9995, 0.3311, 0.0136], ["Ga", 0.1672, 0.6661, 0.0552], ["Ga", 0.3332, 0.9999, 0.0564], ["Ga", 0.1664, 0.1659, 0.0563], ["Ga", 0.3331, 0.4998, 0.0556], ["Ga", 0.4992, 0.8329, 0.0559], ["Ga", 0.4995, 0.3334, 0.0559], ["Ga", 0.6666, 0.6667, 0.0563], ["Ga", 0.8334, 0.9989, 0.0563], ["Ga", 0.6658, 0.1662, 0.0565], ["Ga", 0.8343, 0.5001, 0.0563], ["Ga", 0.0003, 0.8333, 0.0564], ["Ga", 0.0003, 0.3336, 0.0561], ["N", 0.0, 0.5, 0.0701], ["N", 0.1667, 0.8333, 0.0701], ["N", 0.0, 0.0, 0.0701], ["N", 0.1667, 0.3333, 0.0701], ["N", 0.3333, 0.6667, 0.0701], ["N", 0.3333, 0.1667, 0.0701], ["N", 0.5, 0.5, 0.0701], ["N", 0.6667, 0.8333, 0.0701], ["N", 0.5, 0.0, 0.0701], ["N", 0.6667, 0.3333, 0.0701], ["N", 0.8333, 0.6667, 0.0701], ["N", 0.8333, 0.1667, 0.0701], ["Ga", 0.0, 0.5, 0.1125], ["Ga", 0.1667, 0.8333, 0.1125], ["Ga", 0.0, 0.0, 0.1125], ["Ga", 0.1667, 0.3333, 0.1125], ["Ga", 0.3333, 0.6667, 0.1125], ["Ga", 0.3333, 0.1667, 0.1125], ["Ga", 0.5, 0.5, 0.1125], ["Ga", 0.6667, 0.8333, 0.1125], ["Ga", 0.5, 0.0, 0.1125], ["Ga", 0.6667, 0.3333, 0.1125], ["Ga", 0.8333, 0.6667, 0.1125], ["Ga", 0.8333, 0.1667, 0.1125], ["N", 0.1667, 0.6667, 0.1263], ["N", 0.3333, 1.0, 0.1263], ["N", 0.1667, 0.1667, 0.1263], ["N", 0.3333, 0.5, 0.1263], ["N", 0.5, 0.8333, 0.1263], ["N", 0.5, 0.3333, 0.1263], ["N", 0.6667, 0.6667, 0.1263], ["N", 0.8333, 1.0, 0.1263], ["N", 0.6667, 0.1667, 0.1263], ["N", 0.8333, 0.5, 0.1263], ["N", 0.0, 0.8333, 0.1263], ["N", 1.0, 0.3333, 0.1263], ["Ga", 0.1667, 0.6667, 0.1687], ["Ga", 0.3333, 1.0, 0.1687], ["Ga", 0.1667, 0.1667, 0.1687], ["Ga", 0.3333, 0.5, 0.1687], ["Ga", 0.5, 0.8333, 0.1687], ["Ga", 0.5, 0.3333, 0.1687], ["Ga", 0.6667, 0.6667, 0.1687], ["Ga", 0.8333, 1.0, 0.1687], ["Ga", 0.6667, 0.1667, 0.1687], ["Ga", 0.8333, 0.5, 0.1687], ["Ga", 0.0, 0.8333, 0.1687], ["Ga", 1.0, 0.3333, 0.1687], ["N", 0.0, 0.5, 0.1826], ["N", 0.1667, 0.8333, 0.1826], ["N", 0.0, 0.0, 0.1826], ["N", 0.1667, 0.3333, 0.1826], ["N", 0.3333, 0.6667, 0.1826], ["N", 0.3333, 0.1667, 0.1826], ["N", 0.5, 0.5, 0.1826], ["N", 0.6667, 0.8333, 0.1826], ["N", 0.5, 0.0, 0.1826], ["N", 0.6667, 0.3333, 0.1826], ["N", 0.8333, 0.6667, 0.1826], ["N", 0.8333, 0.1667, 0.1826], ["Ga", 0.0, 0.5, 0.225], ["Ga", 0.1667, 0.8333, 0.225], ["Ga", 0.0, 0.0, 0.225], ["Ga", 0.1667, 0.3333, 0.225], ["Ga", 0.3333, 0.6667, 0.225], ["Ga", 0.3333, 0.1667, 0.225], ["Ga", 0.5, 0.5, 0.225], ["Ga", 0.6667, 0.8333, 0.225], ["Ga", 0.5, 0.0, 0.225], ["Ga", 0.6667, 0.3333, 0.225], ["Ga", 0.8333, 0.6667, 0.225], ["Ga", 0.8333, 0.1667, 0.225], ["N", 0.1667, 0.6667, 0.2388], ["N", 0.3333, 1.0, 0.2388], ["N", 0.1667, 0.1667, 0.2388], ["N", 0.3333, 0.5, 0.2388], ["N", 0.5, 0.8333, 0.2388], ["N", 0.5, 0.3333, 0.2388], ["N", 0.6667, 0.6667, 0.2388], ["N", 0.8333, 1.0, 0.2388], ["N", 0.6667, 0.1667, 0.2388], ["N", 0.8333, 0.5, 0.2388], ["N", 0.0, 0.8333, 0.2388], ["N", 1.0, 0.3333, 0.2388], ["H", 0.3333, 1.0, 0.2609], ["H", 0.1667, 0.1667, 0.2609], ["H", 0.3333, 0.5, 0.2609], ["H", 0.5, 0.8333, 0.2609], ["H", 0.6667, 0.6667, 0.2609], ["H", 0.6667, 0.1667, 0.2609], ["H", 0.8333, 0.5, 0.2609], ["H", 0.0, 0.8333, 0.2609], ["H", 1.0, 0.3333, 0.2609], ["O", 0.154, 0.9816, 0.9167], ["O", 0.8747, 0.0375, 0.9144], ["O", 0.9172, 0.3338, 0.7014], ["O", 0.41, 0.9901, 0.7508], ["Ta", 0.4977, 0.6406, 0.9321], ["O", 0.6405, 0.8479, 0.6472], ["O", 0.2819, 0.1056, 0.6882], ["O", 0.6892, 0.9897, 0.8636], ["Ta", 0.2719, 0.6701, 0.8459], ["Ta", 0.3507, 0.4822, 0.6738], ["Ta", 0.7812, 0.8952, 0.8775], ["O", 0.3664, 0.9039, 0.6948], ["O", 0.7047, 0.062, 0.8038], ["Er", 0.7938, 0.715, 0.7423], ["Ta", 0.237, 0.8486, 0.7334], ["O", 0.5853, 0.1901, 0.8545], ["O", 0.5326, 0.3474, 0.7896], ["O", 0.401, 0.8596, 0.8565], ["O", 0.9594, 0.8148, 0.6931], ["O", 0.4684, 0.4169, 0.6886], ["O", 0.1629, 0.723, 0.8182], ["O", 0.7252, 0.5021, 0.7477], ["O", 0.5419, 0.5442, 0.902], ["O", 0.847, 0.6652, 0.9605], ["Ta", 0.5702, 0.076, 0.7772], ["O", 0.4153, 0.0692, 0.8993], ["O", 0.8444, 0.6601, 0.79], ["O", 0.0086, 0.669, 0.92], ["O", 0.4847, 0.3894, 0.857], ["O", 0.7651, 0.4536, 0.9043], ["O", 0.9877, 0.4822, 0.9575], ["O", 0.9283, 0.6848, 0.8496], ["Ta", 0.1378, 0.5816, 0.7791], ["O", 0.2318, 0.3617, 0.6453], ["O", 0.1129, 0.6953, 0.7046], ["O", 0.1325, 0.8036, 0.6474], ["O", 0.8543, 0.7922, 0.9055], ["O", 0.1475, 0.2812, 0.9611], ["O", 0.612, 0.2044, 0.689], ["Ta", 0.5413, 0.0318, 0.8745], ["O", 0.0059, 0.1482, 0.8052], ["O", 0.9701, 0.5055, 0.65], ["Ta", 0.719, 0.9992, 0.9351], ["Ta", 0.7434, 0.4465, 0.7839], ["O", 0.1173, 0.7423, 0.7652], ["O", 0.6414, 0.0776, 0.9112], ["O", 0.3195, 0.5322, 0.9111], ["O", 0.4789, 0.9704, 0.6467], ["O", 0.2675, 0.2716, 0.9078], ["O", 0.6182, 0.9357, 0.7596], ["O", 0.4232, 0.6588, 0.698], ["O", 0.351, 0.655, 0.6486], ["O", 0.0288, 0.124, 0.7088], ["O", 0.7103, 0.7409, 0.8552], ["Ta", 0.3366, 0.9706, 0.9337], ["O", 0.3461, 0.6507, 0.958], ["O", 0.4151, 0.1646, 0.6406], ["O", 0.2979, 0.1716, 0.8281], ["Ta", 0.1079, 0.1242, 0.8349], ["O", 0.5827, 0.6735, 0.7506], ["Er", 0.7157, 0.5513, 0.8676], ["Ta", 0.3584, 0.4311, 0.8781], ["O", 0.6438, 0.8259, 0.9606], ["O", 0.0427, 0.0223, 0.6506], ["O", 0.8136, 0.512, 0.6903], ["O", 0.1478, 0.947, 0.7282], ["O", 0.1927, 0.2986, 0.8562], ["O", 0.529, 0.5505, 0.6443], ["Ta", 0.4977, 0.2644, 0.8261], ["O", 0.8021, 0.1336, 0.9636], ["O", 0.1093, 0.4384, 0.7521], ["O", 0.1521, 0.5938, 0.8755], ["O", 0.616, 0.8146, 0.9087], ["O", 0.2369, 0.5563, 0.8088], ["Ta", 0.036, 0.2999, 0.7229], ["O", 0.5198, 0.5325, 0.9603], ["O", 0.6064, 0.8994, 0.7041], ["O", 0.2074, 0.3947, 0.7018], ["Ta", 0.6593, 0.5405, 0.6732], ["O", 0.6789, 0.3796, 0.6457], ["Ta", 0.4968, 0.8271, 0.6707], ["O", 0.7049, 0.4297, 0.8275], ["Ta", 0.0039, 0.7511, 0.815], ["O", 0.4682, 0.0872, 0.8073], ["O", 0.068, 0.9394, 0.8174], ["O", 0.6945, 0.6757, 0.6984], ["Ta", 0.4318, 0.0845, 0.6745], ["O", 0.3149, 0.1494, 0.9594], ["Ta", 0.7938, 0.3334, 0.6709], ["Ta", 0.8313, 0.4968, 0.9406], ["O", 0.9008, 0.1724, 0.7506], ["O", 0.9687, 0.0147, 0.8621], ["Ta", 0.8411, 0.0491, 0.7813], ["O", 0.3212, 0.7105, 0.7511], ["O", 0.8137, 0.2136, 0.6461], ["O", 0.0054, 0.9791, 0.9598], ["O", 0.9461, 0.4886, 0.7892], ["Er", 0.1748, 0.6041, 0.9241], ["Ta", 0.5061, 0.7702, 0.7367], ["Ta", 0.173, 0.1576, 0.9381], ["O", 0.6866, 0.3597, 0.9621], ["Ta", 0.9977, 0.6784, 0.6735], ["O", 0.8476, 0.8967, 0.7692], ["Ta", 0.0838, 0.0126, 0.6898], ["Ta", 0.9896, 0.8209, 0.932], ["O", 0.3207, 0.8149, 0.9172], ["O", 0.3816, 0.5841, 0.8554], ["O", 0.4779, 0.0044, 0.9609], ["O", 0.6973, 0.2583, 0.7681], ["O", 0.8257, 0.6652, 0.6468], ["O", 0.1676, 0.8465, 0.9604]]}, "definitions": "The barrier for holes is the channel's valence edge less the insulator's, and that for electrons is the insulator's conduction edge less the channel's. By our own rule, the glass's valence edge passes over one filled level for every 20 anions, which in oxides usually puts it 0.2 to 0.7 eV under the highest, and with nitrogen can put it further. Its conduction edge passes over up to as many empty levels that are spread over fewer than ten atoms.", "run_times": ["r²SCAN and HSE06 on the channel's crystal in our DFT code (4 atoms): 11 s on 16 vCPUs (Intel Xeon).", "melt, quench and vibrations of the glass with PET-MAD, 6 runs (102 atoms): 1,418 to 2,012 s each on 4 vCPUs (AMD EPYC).", "r²SCAN relaxation of the glass in our DFT code, 6 runs (102 atoms): 245 to 783 s each on 16 vCPUs (AMD EPYC, Intel Xeon).", "levels of the glass in our DFT code, once with HSE06 and twice with dielectric-dependent PBE0, 6 runs (102 atoms): 231 to 767 s each on 16 vCPUs (AMD EPYC, Intel Xeon).", "melt and quench of the insulator on the channel with PET-MAD, 10 runs (279 atoms): 890 to 1,611 s each on 16 vCPUs (AMD EPYC, Intel Xeon).", "r²SCAN relaxation of the stack in our DFT code, 10 runs (369 atoms): 392 to 779 s each on 16 vCPUs (AMD EPYC, Intel Xeon)."]}